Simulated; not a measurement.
{"formula": "Rb3Nd2TbO6", "space_group": "C2/m", "property": "electric field gradients and quadrupole couplings", "method": {"name": "r²SCAN", "program": "our DFT code", "known_error": "In our tests on 74 crystals, 83 quadrupole couplings of various elements lay typically 10% from the measured ones, and within 25% four times in five, though small ones can be far off."}, "notes": ["The gradients are for atoms at rest. Vzz is the tensor's principal value of largest size. A coupling is the size of eQVzz/h, for the isotope's tabulated quadrupole moment Q (Stone, IAEA, INDC(NDS)-0833, 2021). A site's number counts its element's sites in the structure's order.", "Any hyperfine field from the 4f moments of Nd and Tb is left out.", "The remaining notes are on the crystal's structure and ground state.", "Nd and Tb are calculated as trivalent, with their 4f electrons held in the core, so those moments and levels are left out. Their PAW files are pslibrary's, regenerated with an added f projector that was set by agreement with VASP.", "Tb's filled 4f level can really lie above the anions' bands, and narrow the gap greatly.", "The gap in r²SCAN is usually too narrow, unless a real 4f level lies inside it."], "values": {"sites": {"Rb1": {"Vzz_1e21_V_per_m2": -10.7, "asymmetry": 0.02, "Vzz_axis": "at 41° to its shortest bond (to O)", "isotope": "87Rb", "quadrupole_coupling_size_MHz": 34.7, "highest_NQR_line_MHz": 17.3}, "Rb2": {"Vzz_1e21_V_per_m2": -10.6, "asymmetry": 0.02, "Vzz_axis": "at 46° to its shortest bond (to O)", "isotope": "87Rb", "quadrupole_coupling_size_MHz": 34.3, "highest_NQR_line_MHz": 17.1}, "Nd": {"Vzz_1e21_V_per_m2": null}, "Tb": {"Vzz_1e21_V_per_m2": null}, "O1": {"Vzz_1e21_V_per_m2": 0.52, "asymmetry": 0.4, "isotope": "17O", "quadrupole_coupling_size_MHz": 0.32, "highest_NQR_line_MHz": 0.093}, "O2": {"Vzz_1e21_V_per_m2": 0.54, "asymmetry": 0.39, "isotope": "17O", "quadrupole_coupling_size_MHz": 0.335, "highest_NQR_line_MHz": 0.098}}}, "structure": {"cell": {"a": 6.232, "b": 10.794, "c": 6.867, "beta": 107.6}, "sites": [["Rb", "2a", 0, 0, 0], ["Rb", "4g", 0, 0.3344, 0], ["Nd", "4h", 0, 0.1667, 0.5], ["Tb", "2d", 0, 0.5, 0.5], ["O", "4i", 0.2363, 0, 0.6805], ["O", "8j", 0.222, 0.3381, 0.6804]], "relaxed_in": "r²SCAN", "starting_structure": "a calculated one from the Alexandria database"}, "ground_state": {"method": "r²SCAN", "program": "our DFT code", "energy_above_hull_meV_per_atom": 4, "magnetic_order_without_4f_moments": "none"}, "notes_on_the_results": {"notes": ["In 10²¹ V/m², Vzz comes out as +18.1 (asymmetry 0.00) at Nd and +15.2 (asymmetry 0.00) at Tb. That isn't given as a value, since the 4f electrons are frozen as a round shell, which leaves out their own gradient."]}, "run_times": {"this_property": ["Our DFT code, r²SCAN single point with electric field gradients (12 atoms, 180 k-points): 8 s on 4 vCPUs (AMD EPYC)."]}}